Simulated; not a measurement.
{"formula": "MgZn2Se3", "space_group": "Cc", "property": "point defect", "of": {"defect": "Li on Mg's site"}, "method": {"name": "HSE06 supercell at one k-point, with the atoms held where r²SCAN left them after a search in PBEsol, and corrected for its size", "program": "VASP 6.6.1, with our DFT code for the band gap and the permittivities, and pydefect 0.10.1 for the correction", "known_error": "Only two deep acceptors' levels were checked, which were 0.06 and 0.13 eV deeper than measured; it binds localised holes less deeply than our study in r²SCAN, by up to 2 eV in the widest gaps."}, "notes": ["Charges from +1 to −1 were calculated, in a supercell of 48 atoms whose images lie 10.8 Å apart. There, at one mean-value k-point, away from Γ, VASP relaxed nine defect structures with PBEsol, and then, with r²SCAN, the best at each charge that the defect held. A relaxation stops, often at its first step in the second functional, once it is predicted to gain under 4 meV more in the first or 8 meV in the second, and that gain is counted. One that runs out of steps may have up to 50 meV left. The size correction (after Kumagai and Oba) uses a static permittivity of 8.4 to 8.5 by axis.", "This Li has no valence electron left to give once the defect's charge is −1, so at +1 the further holes are on the host's atoms. Only the nearest neighbours are listed, so longer bonds may be left out.", "The remaining notes are on the crystal's structure and ground state.", "The gap in r²SCAN is typically 20 to 30% too narrow, by our tests."], "caution": "Some of these results are doubtful; see the notes after them.", "structure": {"cell": {"a": 7.051, "b": 12.238, "c": 7.042, "beta": 109.34}, "sites": [["Mg", "4a", 0, 0.0856, 0], ["Zn", "4a", 0.0007, 0.2527, 0.5005], ["Zn", "4a", 0.0019, 0.4172, 0.0005], ["Se", "4a", 0.37, 0.411, 0.1162], ["Se", "4a", 0.3714, 0.2432, 0.629], ["Se", "4a", 0.3861, 0.0824, 0.1296]], "relaxed_in": "r²SCAN", "starting_structure": "a calculated one from the Alexandria database"}, "values": {"host_band_gap_eV": 2.78, "stable_charges": null, "transition_levels": [{"charges": "+1/0", "above_valence_band_eV": null, "below_conduction_band_eV": null}, {"charges": "0/-1", "above_valence_band_eV": null, "below_conduction_band_eV": null}]}, "ground_state": {"method": "r²SCAN", "program": "our DFT code", "energy_above_hull_meV_per_atom": 13, "magnetic_order": "none"}, "notes_on_the_results": {"notes": ["VASP then ran HSE06 on three of the defect's structures and on the perfect cell, with the atoms held. Those are the states that were stable in r²SCAN or might become so, and the hybrid hasn't tested any other charge. The valence-band top is the perfect cell's highest level, moved by r²SCAN's step from its k-point to the true top, and the gap of 2.8 eV is HSE06's by our DFT code.", "As the Fermi level rises through the gap, the defect's charge seems to go from +1 to 0, then −1. (+1/0) isn't settled: at a charge of 0, the study in r²SCAN, with self-interaction taken out, traps its hole, and the hybrid binds it less than that study does, and by under 0.6 eV if at all, on a structure from that study. The charge of +1 may not be stable at all, since the state at a charge of 0 may lie lower. (0/−1) isn't settled: at a charge of 0, the study in r²SCAN, with self-interaction taken out, traps its hole, and the hybrid binds it less than that study does, and by under 0.6 eV if at all, on a structure from that study. Whatever that state's energy, the charges +1 and −1 cross 0.14 eV above the valence-band top and 2.64 eV below the conduction-band bottom, so the acceptor level is at least that deep.", "Counting from the valence-band top, the study from r²SCAN's energies, in the same gap, has (0/−1) at 0.50 eV. That study's energy at a charge of 0 isn't plain r²SCAN's, whose self-interaction tends to spread a carrier. The trapped hole's energy is taken from its orbital, as calculated in the same structure without that carrier.", "At a charge of −1, it has 4 Se at 2.50 Å, where Mg had 4 Se at 2.56 Å. At a charge of +1, it has 4 Se at 2.39 to 2.59 Å, where Mg had 4 Se at 2.56 Å, and lies 0.5 Å off the site, and one Se atom has moved 1.0 Å off its site, and two Se have formed a bond of 2.45 Å.", "With self-interaction taken out, the study in r²SCAN traps a hole 0.50 eV from the valence-band top, at a charge of 0. Methods can differ by half an eV or more on such a carrier, even on one structure.", "These further numbers aren't settled. A state at a charge of 0 isn't counted, since a carrier is bound less than in r²SCAN with its self-interaction taken out. If it is counted, then by HSE06's own states, at +1, 0 and −1, (+1/0) lies 0.11 eV above the valence-band top, and (0/−1) lies 0.18 eV above the valence-band top. The energy of so spread a hole depends on the cell. At its one k-point, the perfect crystal's highest filled level lies 0.07 eV below the valence-band top, and the hole gains up to 0.11 eV by exchange with itself.", "No starting structure put a second hole into the first one's distortion, so a state with two may lie lower than any here, which would deepen its level or add one.", "HSE06 often makes so wide a gap too narrow, by a few tenths of an eV or, in the widest, by over 2 eV, so levels may lie further from one edge or both than is given, and one just inside the true gap may be missed."]}, "run_times": {"this_property": ["Our DFT code, r²SCAN single point (12 atoms, 36 k-points): 13 s on 4 vCPUs (AMD EPYC).", "Our DFT code, HSE06 single point (12 atoms, 36 k-points): 69 s on 16 vCPUs (AMD EPYC).", "Our DFT code, r²SCAN single point with band energies (12 atoms, 4×4×4 k-mesh, bands at 4 k-points): 18 s on 4 vCPUs (AMD EPYC).", "Our DFT code, r²SCAN DFPT Γ-point phonons, permittivity and Born charges with their ground state (12 atoms, 60 k-points, 5×5×5 k-mesh for the density and further k-points of its own for the field's response): 1.8 min on 16 vCPUs (AMD EPYC).", "pydefect, finite-size charge corrections, 13 runs: 2 to 4 s each on 4 vCPUs (AMD EPYC), summing to 43 s.", "Its runs, timed or not, include those on the perfect crystal, and the semilocal search for the defect's structures."]}}